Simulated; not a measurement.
{"formula": "K2LiP", "space_group": "Cmcm", "property": "Bader charges", "method": {"name": "r²SCAN+rVV10, with Bader's analysis of the density", "program": "our DFT code", "known_error": "In our tests on over 100 crystals, our DFT code's and VASP's mean charges of an element differed by 0.01 e in the median, and by about 0.3 e at most, in perchlorates, where our DFT code's match a calculation with all the electrons."}, "notes": ["A Bader charge is not an oxidation state: in a salt it's usually smaller, and in an alloy it also counts how the atoms share the space.", "Our own script averages the atoms' charges, and gives any maximum of the density on a bond between two like atoms of a non-metal or metalloid to those atoms.", "The remaining notes are on the crystal's structure and ground state.", "The gap in r²SCAN+rVV10 is typically 20 to 30% too narrow, by our tests."], "structure": {"cell": {"a": 9.815, "b": 7.86, "c": 5.806}, "sites": [["K", "8g", 0.1666, 0.3686, 0.25], ["Li", "4a", 0, 0, 0], ["P", "4c", 0, 0.7586, 0.25]], "relaxed_in": "r²SCAN+rVV10", "starting_structure": "a calculated one, made by putting other elements into a structure from the Materials Project or the Crystallography Open Database and relaxing it with the learned potential PET-OMat"}, "values": {"mean_charges_e": {"K": 0.72, "Li": 0.84, "P": -2.28}, "mean_basin_volumes_Å3": {"K": 24.0, "Li": 4.6, "P": 59.3}}, "ground_state": {"method": "r²SCAN+rVV10", "program": "our DFT code", "energy_above_hull_meV_per_atom": 0, "magnetic_order": "none"}, "run_times": {"this_property": ["Our DFT code, r²SCAN+rVV10 single point with Bader charges (8 atoms, 180 k-points): 24 s on 4 vCPUs (Intel Xeon)."]}}